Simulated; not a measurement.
{"formula": "Ca2Rh3Al9", "space_group": "C2/c", "property": "electric field gradients and quadrupole couplings", "method": {"name": "r²SCAN", "program": "dft", "known_error": "In our tests on 74 crystals, 83 quadrupole couplings of various elements lay typically 10% from the measured ones, and within 25% four times in five, though small ones can be far off."}, "notes": ["The gradients are for atoms at rest. Vzz is the tensor's principal value of largest size. A coupling is the size of eQVzz/h, for the isotope's tabulated quadrupole moment Q (Stone, IAEA, INDC(NDS)-0833, 2021). A site's number counts its element's sites in the structure's order."], "caution": "Some of these results are doubtful; see the notes after them.", "values": {"sites": {"Ca": {"Vzz_1e21_V_per_m2": -0.6, "asymmetry": 0.58, "isotope": "43Ca", "quadrupole_coupling_size_MHz": 0.592, "highest_NQR_line_MHz": 0.122}, "Rh1": {"Vzz_1e21_V_per_m2": -2.77, "asymmetry": 0.71}, "Rh2": {"Vzz_1e21_V_per_m2": -1.99, "asymmetry": 0.04}, "Al1": {"Vzz_1e21_V_per_m2": 1.78, "asymmetry": 0.85, "Vzz_axis": "at 84° to its shortest bond (to Rh)", "isotope": "27Al", "quadrupole_coupling_size_MHz": 6.31, "highest_NQR_line_MHz": 1.71}, "Al2": {"Vzz_1e21_V_per_m2": 2.52, "asymmetry": 0.16, "Vzz_axis": "at 76° to its shortest bond (to Rh)", "isotope": "27Al", "quadrupole_coupling_size_MHz": 8.93, "highest_NQR_line_MHz": 2.67}, "Al3": {"Vzz_1e21_V_per_m2": 4.06, "asymmetry": 0.03, "Vzz_axis": "at 79° to its shortest bond (to Rh)", "isotope": "27Al", "quadrupole_coupling_size_MHz": 14.4, "highest_NQR_line_MHz": 4.32}, "Al4": {"Vzz_1e21_V_per_m2": 1.64, "asymmetry": 0.9, "Vzz_axis": "at 87° to its shortest bond (to Rh)", "isotope": "27Al", "quadrupole_coupling_size_MHz": 5.83, "highest_NQR_line_MHz": 1.57}, "Al5": {"Vzz_1e21_V_per_m2": 2.66, "asymmetry": 0.23, "Vzz_axis": "at 75° to its shortest bond (to Rh)", "isotope": "27Al", "quadrupole_coupling_size_MHz": 9.45, "highest_NQR_line_MHz": 2.8}}}, "structure": {"cell": {"a": 13.083, "b": 7.491, "c": 10.576, "beta": 114.24}, "sites": [["Ca", "8f", 0.169, 0.0832, 0.2492], ["Rh", "4c", 0.25, 0.25, 0], ["Rh", "8f", 0.0861, 0.2417, 0.5006], ["Al", "4e", 0, 0.3702, 0.25], ["Al", "8f", 0.0604, 0.0865, 0.9303], ["Al", "8f", 0.0981, 0.4168, 0.0494], ["Al", "8f", 0.1033, 0.3151, 0.7478], ["Al", "8f", 0.2255, 0.4182, 0.4338]], "relaxed_in": "r²SCAN", "starting_structure": "a calculated one from the Alexandria database"}, "ground_state": {"method": "r²SCAN", "program": "dft", "energy_above_hull_meV_per_atom": 12, "magnetic_order": "none"}, "notes_on_the_results": {"notes": ["By Löwdin's projections, Al2's p orbital along the axis of Vzz holds 0.67 electrons, and the two across it 0.76 each on average; Al3's p orbital along the axis of Vzz holds 0.58 electrons, and the two across it 0.78 each on average; Al5's p orbital along the axis of Vzz holds 0.67 electrons, and the two across it 0.77 each on average. These counts move charge from anions to cations, so they compare only between sites with like neighbours, and to about 0.03 electron. In our tests such counts followed large changes of a gradient, but not always those of about 10%.", "At Ca, Rh1 and Rh2, a coarser mesh of k-points may change the gradient by up to a quarter, or by 0.04 × 10²¹ V/m² where it is small.", "Where the asymmetry is near 1, Vzz's sign and axis say little."]}, "run_times": {"this_property": ["r²SCAN single point with electric field gradients, 2 runs (28 atoms): 10 s (144 k-points) and 13 s (240 k-points) on 16 vCPUs (AMD EPYC).", "r²SCAN single point (28 atoms, 200 k-points): 55 s on 16 vCPUs (Intel Xeon).", "Together these used 21 vCPU-minutes."]}}